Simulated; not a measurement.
{"formula": "AgZn6Ga", "space_group": "Amm2", "property": "electric field gradients and quadrupole couplings", "method": {"name": "r²SCAN", "program": "dft", "known_error": "In our tests on 74 crystals, 83 quadrupole couplings of various elements lay typically 10% from the measured ones, and within 25% four times in five, though small ones can be far off."}, "notes": ["The gradients are for atoms at rest. Vzz is the tensor's principal value of largest size. A coupling is the size of eQVzz/h, for the isotope's tabulated quadrupole moment Q (Stone, IAEA, INDC(NDS)-0833, 2021). A site's number counts its element's sites in the structure's order.", "At Ag, Zn1, Zn2, Zn3 and Zn4, a coarser mesh of k-points may change the gradient by up to a quarter, or by 0.04 × 10²¹ V/m² where it is small."], "caution": "Some of these results are doubtful; see the notes after them.", "structure": {"cell": {"a": 3.908, "b": 7.821, "c": 7.838}, "sites": [["Ag", "2a", 0, 0, 0], ["Zn", "2a", 0, 0, 0.4885], ["Zn", "2b", 0.5, 0, 0.2512], ["Zn", "4d", 0, 0.2487, 0.2462], ["Zn", "4e", 0.5, 0.2462, 0.4956], ["Ga", "2b", 0.5, 0, 0.7402]], "relaxed_in": "r²SCAN", "starting_structure": "a calculated one from the Alexandria database"}, "values": {"sites": {"Ag": {"Vzz_1e21_V_per_m2": 1.05, "asymmetry": 0.16}, "Zn1": {"Vzz_1e21_V_per_m2": -0.78, "asymmetry": 0.05, "isotope": "67Zn", "quadrupole_coupling_size_MHz": 2.29, "highest_NQR_line_MHz": 0.686}, "Zn2": {"Vzz_1e21_V_per_m2": -0.4, "asymmetry": 0.63, "isotope": "67Zn", "quadrupole_coupling_size_MHz": 1.18, "highest_NQR_line_MHz": 0.331}, "Zn3": {"Vzz_1e21_V_per_m2": -0.82, "asymmetry": 0.63, "isotope": "67Zn", "quadrupole_coupling_size_MHz": 2.42, "highest_NQR_line_MHz": 0.681}, "Zn4": {"Vzz_1e21_V_per_m2": -0.58, "asymmetry": 0.74, "isotope": "67Zn", "quadrupole_coupling_size_MHz": 1.7, "highest_NQR_line_MHz": 0.47}, "Ga": {"Vzz_1e21_V_per_m2": 0.76, "asymmetry": 0.16, "Vzz_axis": "along c", "isotope": "69Ga", "quadrupole_coupling_size_MHz": 3.16, "highest_NQR_line_MHz": 1.59}}}, "ground_state": {"method": "r²SCAN", "program": "dft", "energy_above_hull_meV_per_atom": 64, "magnetic_order": "none"}, "notes_on_the_results": {"notes": ["At Ga, a coarser mesh of k-points changes the gradient by 7%.", "By Löwdin's projections, Ga's p orbital along the axis of Vzz holds 1.09 electrons, and the two across it 1.11 each on average. These counts move charge from anions to cations, so they compare only between sites with like neighbours, and to about 0.03 electron. In our tests an imbalance of under 0.2 electron followed the gradient poorly."]}, "run_times": {"this_property": ["r²SCAN single point with electric field gradients, 2 runs (8 atoms): 25 s (1,584 k-points) and 68 s (3,328 k-points) on 16 vCPUs (Intel Xeon).", "r²SCAN single point (8 atoms, 800 k-points): 85 s on 4 vCPUs (Intel Xeon).", "Together these used 30 vCPU-minutes."]}}